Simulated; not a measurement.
{"formula": "Sr4Zn3Sb8", "space_group": "I-42m", "property": "optical response and colour of a metal", "method": {"name": "r²SCAN+rVV10", "program": "dft", "known_error": "In our tests on 21 metals, its reflectance near 633 nm missed the measured one by 4 percentage points in the median, but by 19 to 28 in copper, TiN and AuAl₂, and in an earlier test by 38 in VN."}, "notes": ["The spectrum is that of independent particles, without local fields or spin–orbit coupling. The free electrons' damping isn't calculated, but taken as 0.1 eV. The transitions between bands are smeared by 0.1 eV, and their lifetimes, which would smooth peaks and dips, are left out.", "A reflectance is a flat surface's at normal incidence, and the colour is that of its mirror reflection in daylight. They and ε are means over polarisations. The film is free-standing and has that mean ε, and the sunlight is AM1.5G. The sphere is far smaller than the wavelength, and a value for a range is a mean over photon energy. The dip is the lowest clear local minimum from 390 to 750 nm, and its place is only rough.", "The lowest plasmon is taken as the first energy at which ε₁ rises through zero with an ε₂ under 2, or under 5 if that zero is sharp. The strongest peak of energy loss can lie far higher."], "structure": {"cell": {"a": 6.158, "c": 22.743}, "sites": [["Sr", "8i", 0.2463, 0.2463, 0.127], ["Zn", "2a", 0, 0, 0], ["Zn", "4c", 0, 0.5, 0], ["Sb", "4d", 0, 0.5, 0.25], ["Sb", "4e", 0, 0, 0.2512], ["Sb", "8i", 0.2455, 0.2455, 0.4305]], "relaxed_in": "r²SCAN+rVV10", "starting_structure": "a calculated one, made by putting other elements into a structure from the Materials Project or the Crystallography Open Database and relaxing it with the learned potential PET-OMat"}, "values": {"unscreened_plasma_energy_of_free_electrons_eV": 4.28, "least_unscreened_plasma_energy_over_polarisations_eV": 0.94, "polarisation_of_plasmon_and_onset": "across c", "lowest_plasmon_eV": 2.12, "interband_onset_eV": null, "width_of_clear_window_above_plasmon_eV": 0.0, "reflectance_percent": {"450 nm": 35, "550 nm": 23, "633 nm": 45, "650 nm": 50}, "permittivity_at_633_nm": {"ε1": 1.4, "ε2": 2.6}, "dip_in_reflectance": {"wavelength_nm": 560, "reflectance_percent": 22}, "interband_ε2": {"0.5 eV": 24, "0.75 eV": 12, "1 eV": 13, "1.25 eV": 6.5, "1.5 eV": 4.2, "2 eV": 2.4, "3 eV": 10, "5 eV": 8.5}, "colour_CIELAB": {"L*": 59, "a*": 18, "b*": -10, "C*": 21}, "sunlight_absorbed_by_an_opaque_piece_percent": 48, "daylight_through_a_10_nm_film_percent": 67, "width_of_hyperbolic_range_eV": 1.19, "absorption_of_a_small_sphere_in_water_um2_per_um3": {"400 to 700 nm": 18, "700 to 1350 nm": 5.7}, "mean_interband_ε2_from_800_to_2500_nm": 11}, "ground_state": {"method": "r²SCAN+rVV10", "program": "dft", "energy_above_hull_meV_per_atom": 43, "magnetic_order": "none"}, "notes_on_the_results": {"notes": ["The free electrons' plasma energy is 4.28 eV (5.2 across c and 0.9 along c). The plasmon is given for light polarised across c, where the crystal conducts best. With the transitions between bands, the lowest plasmon lies at 2.12 eV, where that polarisation's ε₁ rises through zero and ε₂, with the free electrons' part, is 3.0. With such a loss a zero counts only if its width is under a fifth of its energy, and this one's width is 0.35 eV. By axis, the lowest plasmons are: 2.12 eV across c and none under 8 eV (a zero at 0.46 eV is too damped) along c.", "Up to 8 eV, the mean ε₂ of the transitions between bands has a local peak of 15 at 3.7 eV. For light polarised across c, the ε₂ of the transitions between bands is already over 1 at 0.3 eV, the lowest energy that is looked at, so no onset is given. It is over 1 at the plasmon, so no clear window, in which it would stay under 1, opens there.", "At 633 nm, by axis, ε is −3.0 + 3.0i across c and 10 + 1.9i along c. Depending on the polarisation, it reflects 53% across c and 28% along c, a contrast of 26 points by the unrounded values.", "Between 0.5 and 5 eV, a small sphere of it in water absorbs with its most prominent peak at 1.94 eV, where its cross-section for each volume is 46 μm² per μm³ and ε is −3.3 + 3.0i for the polarisation that absorbs most. By 5 eV that cross-section has risen further, to 62. The sphere's plasmon needs ε₁ near −3.5 and a small ε₂.", "From 0.76 eV to 1.95 eV the crystal is hyperbolic: ε₁ is negative for one polarisation and positive for another, and in both larger in size than ε₂. The loss matters least at 1.44 eV, where ε is −16 + 5.7i across c and 8.5 + 3.5i along c. Its lower end is set by the positive ε₁, and just beyond it ε is 4.5 + 5.0i along c. Its upper end is set by the negative ε₁, and just beyond it ε is −2.9 + 3.0i across c."]}, "run_times": {"this_property": ["r²SCAN+rVV10 single point with independent-particle optics (15 atoms, 147 k-points, 236 bands, k·p interpolation between the k-points): 4.5 min on 4 vCPUs (AMD EPYC)."]}}